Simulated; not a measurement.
{"subject": "A step of wet etching: the Si–O bond of SiH₂(SiH₃)–OH, attacked in water by H₃PO₄, with 3 further water molecules", "context": "The cluster is a free molecule that stands for one site of silicon, with no lattice to hold it. The etchant is met in hot phosphoric acid. Clusters and etchants are crossed systematically, so this needn't be a workable etch, and one step's rate isn't a film's etch rate.", "cluster_smiles": "[SiH3][SiH2:1][OH:2]", "etchant_smiles": "[OH:3]P(O)(O)=O", "numbered_atoms": "1 is the centre, 2 leaves it, and 3 or an atom like it attacks. Protons on N, O, S and halogens are free to move, so the names are of the starting forms.", "total_charge": 0, "method": {"search": "A learned potential (OrbMol-v2), with a correction for the solvent that we fitted to DFT, searched at random for the complexes, intermediates and saddles, with protons passing directly or by way of the other molecules. It kept only paths on which the named etchant breaks the named bond, though a water may bind the centre too, and which leave the cluster's other bonds whole. So an attack by another of the molecules, on another bond or on a capping group may be faster. Most of that search ran on a quicker network that we taught to copy the potential, which then refined the lowest. All structures are closed shells, so no path by way of radicals, or of the solid's own electrons and holes, was searched.", "structures_and_vibrations": "B3LYP-D4 in PySCF, in a C-PCM continuum of water with SMD's radii (but at least 2 Å for metals), then converged the lowest candidates, followed each saddle downhill to both its ends by relaxations in short steps, and gave the vibrations, by differences of its forces. Its basis is def2-SVP on H to F, and def2-TZVP on heavier atoms without the main groups' f functions, with diffuse functions on N, chalcogens and halogens. Every structure, vibration and energy here is from DFT or beyond. ", "energies": "Final energies are single points by PySCF, in the def2-TZVPD basis with density fitting, in SMD's continuum of water at 25 °C, with SMD18's radii for Br and I and at least 2 Å for each metal. Elements past Kr have def2's scalar-relativistic core potentials, and there is no other relativity, no spin–orbit coupling and no counterpoise correction. The second continuum is C-PCM, with 1.2 times the van der Waals radii (1.32 Å for H, and at least 2.4 Å for metals) and no surface tensions. The values in a vacuum are on the same structures. There most ions with two or more negative charges don't bind their last electrons, which only the basis holds in. CCSD(T) is a composite estimate of its basis limit in a vacuum, with ωB97M-V's solvation energy added: Hartree–Fock in quadruple zeta, MP2's correlation extrapolated from triple and quadruple zeta (both by PySCF), and Psi4's DLPNO-CCSD(T) less its local MP2 in triple zeta, with its normal cut-offs, but for a tight one on pairs and looser ones on triples. The bases are jun-cc-pV(n+d)Z for H, B to F and Al to Cl, cc-pwCVnZ for the d block, and aug-cc-pwCVnZ less its highest diffuse shell for the heavier p block, with core potentials from Cu on. The d block's outer cores and the heavier p block's d shells are correlated, and other cores are frozen. On 14 small reactions of ours, the local approximation was 0.014 eV (0.6% of their mean size) from canonical CCSD(T) on average, and at most 0.04 eV (3%), and bound every complex a little too weakly. ωB97M-V was repeated in def2-QZVPPD, as a check of the basis. Psi4 repeated ωB97M-V as a second code, with PCMSolver's IEF-PCM on the same spheres, in the median of five tilings. It began from PySCF's orbitals in a small basis, and took from PySCF SMD's surface tensions and any core potentials' integrals.", "charges_and_bond_orders": "Charges, Wiberg's bond orders (both in intrinsic atomic orbitals) and frontier levels are ωB97M-V's in SMD. Atoms are numbered by their lines in that point's own structure, and angles are in degrees.", "free_energies": "A free energy adds to each method's energy the zero-point and thermal terms of a rigid rotor and harmonic oscillator, with Grimme's free-rotor entropy for soft modes, at 1 mol/L. Each state is the lowest arrangement that was found for it, with no symmetry number or entropy of conformers, so values are for one bond. Changes of conformer and of hydrogen bonds, the moves of protons away from an intermediate's centre or within the reactants' and products' complexes, and a metal's uptake of water are all taken to be fast.", "barriers_and_rates": "The barrier is the largest rise in free energy along the path, from the separate reactants, their complex, or any intermediate that is reached before that rise's top. B3LYP-D4, with estimated thermal terms, judges which minima off the path are so reached. But where such a minimum seemed deep enough to raise the barrier, and its way in lay within about 30 kJ/mol of that top, ωB97M-V at 25 °C settles it for all methods. Every method's barrier is along the path that is lowest by ωB97M-V, which needn't be its own lowest. Rates are Eyring's, with no tunnelling or recrossing. The continuum is that of pure water at 25 °C at every temperature, which is a rough stand-in for a hot or concentrated bath, and its own entropy is counted in the energy. Bringing molecules together costs a gas's entropy here, so a barrier from the separate reactants probably grows too fast with temperature, by roughly 15 kJ/mol in 100 K, and these rates give no reliable activation energy."}, "known_errors": "These calculations missed their check against measurements, in every method. On 31 measured rates of molecules in water, ωB97M-V's barriers are 13 kJ/mol (17%) off on average, which is over a hundredfold in rate. It orders 49 of 53 clearly different pairs of molecules' rates rightly, but its differences are about as far off as the measured ones are large. Against 19 etch rates of Si, Ge and their compounds, each taken as one site's barrier, it's 27 kJ/mol (30%) off, and orders only 16 of 21 clear pairs rightly, so it doesn't predict selectivities. Its 22 activation energies are 30 kJ/mol (51%) too low on average. No molecule tested an oxidation, fluoride's attack on Si, or any bond of Si or Ge but Si–O, and nothing tested HfO₂, ZrO₂, a low-k film or any III–V compound but AlN. For Si–O bonds, ωB97M-V's barriers are 13 kJ/mol (19%) too high on average for four methylsiloxanes with H₃O⁺ and OH⁻, but 30 (30%) too low against six etch rates of silica. In our own tests, three new searches in place of the one, with an earlier and less thorough way of following them up, moved 102 barriers by 4 kJ/mol (6%) on average, 13 of them by over 10, and by at most 26. Converging and vibrating the structures again in a triple-zeta basis on every atom moved 21 smaller cases' barriers by 1.2 kJ/mol (1.4%) on average, and by at most 4. The forces leave out the grid's response. Adding it, on a finer grid, moved 34 structures' free energies by 0.3 kJ/mol on average (0.4% of a typical barrier), and by at most 3.", "separate_reactants": {"about": "The zero of every level is the cluster alone at 1 mol/L, and the etchant together with its waters at 1 mol/L, each in the continuum.", "cluster": {"centre": "Si2", "centre's_charge": 0.87, "centre's_neighbours": [{"atoms": "Si2–O1", "group": "OH, which leaves", "length_ang": 1.669, "bond_order": 0.75, "charge": -0.92, "hydrogen_bonds_accepted": 0}, {"atoms": "Si2–Si3", "group": "SiH₃", "length_ang": 2.346, "bond_order": 0.99, "charge": 0.37, "angle_from_the_leaving_atom": 106}, {"atoms": "Si2–H5", "group": "H", "length_ang": 1.489, "bond_order": 0.91, "charge": -0.18, "angle_from_the_leaving_atom": 110}, {"atoms": "Si2–H6", "group": "H", "length_ang": 1.489, "bond_order": 0.9, "charge": -0.18, "angle_from_the_leaving_atom": 111}], "highest_filled_eV": -10.13, "lowest_empty_eV": 0.879}, "etchant_with_its_waters": {"molecules": "H₃PO₄ + 3 H₂O", "highest_filled_eV": -11.023, "imaginary_modes_counted_as_real_per_cm": ["14i"]}}, "mechanism": "associative: the centre takes a new group, and the bond breaks afterwards", "lowest_path_found": [{"point": "the reactants' complex", "molecules": "H₃PO₄ + Si₂H₆O + 3 H₂O", "free_energy_at_25_C_kJ_per_mol": {"ωB97M-V": 19.1, "PBE0-D3(BJ)": 11.9, "r²SCAN-D4": 11.5, "LC-ωPBE-D3(BJ)": 18.2, "ωB97M-V in C-PCM": 18.9}, "energy_without_thermal_terms_by_ωB97M-V_kJ_per_mol": -41.1, "centre": "Si2", "centre's_charge": 0.86, "centre's_neighbours": [{"atoms": "Si2–O3", "group": "OH, which leaves", "length_ang": 1.666, "bond_order": 0.74, "charge": -0.91, "hydrogen_bonds_accepted": 1}, {"atoms": "Si2–Si1", "group": "SiH₃", "length_ang": 2.353, "bond_order": 0.96, "charge": 0.34, "angle_from_the_leaving_atom": 111}, {"atoms": "Si2–H15", "group": "H", "length_ang": 1.484, "bond_order": 0.93, "charge": -0.15, "angle_from_the_leaving_atom": 106}, {"atoms": "Si2–H16", "group": "H", "length_ang": 1.489, "bond_order": 0.91, "charge": -0.17, "angle_from_the_leaving_atom": 111}]}, {"point": "saddle 1", "what": "Between the two ends of its descents, Si2–O8 forms and H21 moves from O9 to O3.", "unstable_mode_per_cm": "510i", "that_mode_mostly_changes": ["O3–H21", "O9–H21"], "free_energy_at_25_C_kJ_per_mol": {"ωB97M-V": 52.8, "PBE0-D3(BJ)": 50.3, "r²SCAN-D4": 49.6, "LC-ωPBE-D3(BJ)": 49.5, "ωB97M-V in C-PCM": 53.4}, "energy_without_thermal_terms_by_ωB97M-V_kJ_per_mol": -0.1, "centre": "Si2", "centre's_charge": 0.82, "centre's_neighbours": [{"atoms": "Si2–O3", "group": "OH, which leaves", "length_ang": 1.85, "bond_order": 0.46, "charge": -0.82, "hydrogen_bonds_accepted": 1}, {"atoms": "Si2–Si1", "group": "SiH₃", "length_ang": 2.35, "bond_order": 0.96, "charge": 0.33, "angle_from_the_leaving_atom": 97}, {"atoms": "Si2–O8", "group": "O(P)", "length_ang": 2.003, "bond_order": 0.35, "charge": -1.0, "hydrogen_bonds_accepted": 0, "angle_from_the_leaving_atom": 175}, {"atoms": "Si2–H15", "group": "H", "length_ang": 1.476, "bond_order": 0.91, "charge": -0.17, "angle_from_the_leaving_atom": 88}, {"atoms": "Si2–H16", "group": "H", "length_ang": 1.478, "bond_order": 0.92, "charge": -0.16, "angle_from_the_leaving_atom": 95}], "other_changing_bonds": [{"atoms": "O3–H21", "length_ang": 1.274, "bond_order": 0.37}, {"atoms": "O9–H21", "length_ang": 1.156, "bond_order": 0.47}]}, {"point": "intermediate 1", "what": "an adduct", "molecules": "Si₂H₉PO₅ + 3 H₂O", "free_energy_at_25_C_kJ_per_mol": {"ωB97M-V": 26.6, "PBE0-D3(BJ)": 30.7, "r²SCAN-D4": 31.5, "LC-ωPBE-D3(BJ)": 26.9, "ωB97M-V in C-PCM": 21.5}, "energy_without_thermal_terms_by_ωB97M-V_kJ_per_mol": -27.3, "centre": "Si2", "centre's_charge": 0.81, "centre's_neighbours": [{"atoms": "Si2–O3", "group": "OH₂, which leaves", "length_ang": 2.44, "bond_order": 0.16, "charge": -0.76, "hydrogen_bonds_accepted": 0}, {"atoms": "Si2–Si1", "group": "SiH₃", "length_ang": 2.344, "bond_order": 0.98, "charge": 0.36, "angle_from_the_leaving_atom": 81}, {"atoms": "Si2–O8", "group": "O(P)", "length_ang": 1.753, "bond_order": 0.56, "charge": -0.98, "hydrogen_bonds_accepted": 0, "angle_from_the_leaving_atom": 174}, {"atoms": "Si2–H15", "group": "H", "length_ang": 1.473, "bond_order": 0.93, "charge": -0.16, "angle_from_the_leaving_atom": 74}, {"atoms": "Si2–H16", "group": "H", "length_ang": 1.474, "bond_order": 0.94, "charge": -0.14, "angle_from_the_leaving_atom": 82}], "imaginary_modes_counted_as_real_per_cm": ["124i"]}, {"point": "held point 1", "what": "No lower saddle was found for this part, in which Si2–O3 breaks. In its place this is the structure relaxed with Si2–O3 held apart, from which DFT falls to the bonded side when it's let go.", "force_left_on_that_bond_eV_per_ang": 0.09, "free_energy_at_25_C_kJ_per_mol": {"ωB97M-V": 31.7, "PBE0-D3(BJ)": 33.9, "r²SCAN-D4": 34.9, "LC-ωPBE-D3(BJ)": 30.6, "ωB97M-V in C-PCM": 28.4}, "energy_without_thermal_terms_by_ωB97M-V_kJ_per_mol": -15.7, "centre": "Si2", "centre's_charge": 0.82, "centre's_neighbours": [{"atoms": "Si2–O3", "group": "OH₂, which leaves", "length_ang": 3.367, "bond_order": 0, "charge": -0.83, "hydrogen_bonds_accepted": 0}, {"atoms": "Si2–Si1", "group": "SiH₃", "length_ang": 2.35, "bond_order": 0.98, "charge": 0.36, "angle_from_the_leaving_atom": 71}, {"atoms": "Si2–O8", "group": "O(P)", "length_ang": 1.704, "bond_order": 0.64, "charge": -0.96, "hydrogen_bonds_accepted": 0, "angle_from_the_leaving_atom": 167}, {"atoms": "Si2–H15", "group": "H", "length_ang": 1.478, "bond_order": 0.93, "charge": -0.15, "angle_from_the_leaving_atom": 63}, {"atoms": "Si2–H16", "group": "H", "length_ang": 1.479, "bond_order": 0.94, "charge": -0.14, "angle_from_the_leaving_atom": 89}]}, {"point": "the products' complex", "molecules": "Si₂H₇PO₄ + 4 H₂O", "free_energy_at_25_C_kJ_per_mol": {"ωB97M-V": 10.1, "PBE0-D3(BJ)": 2.2, "r²SCAN-D4": 3.1, "LC-ωPBE-D3(BJ)": 6.4, "ωB97M-V in C-PCM": 7.2}, "energy_without_thermal_terms_by_ωB97M-V_kJ_per_mol": -50.2, "centre": "Si2", "centre's_charge": 0.84, "centre's_neighbours": [{"atoms": "Si2–O3", "group": "OH₂, which leaves", "length_ang": 5.11, "bond_order": 0, "charge": -0.78, "hydrogen_bonds_accepted": 1}, {"atoms": "Si2–Si1", "group": "SiH₃", "length_ang": 2.348, "bond_order": 0.98, "charge": 0.36}, {"atoms": "Si2–O8", "group": "O(P)", "length_ang": 1.687, "bond_order": 0.67, "charge": -0.97, "hydrogen_bonds_accepted": 0}, {"atoms": "Si2–H15", "group": "H", "length_ang": 1.483, "bond_order": 0.92, "charge": -0.16}, {"atoms": "Si2–H16", "group": "H", "length_ang": 1.48, "bond_order": 0.94, "charge": -0.14}]}], "barrier": {"at_25_C_kJ_per_mol": {"ωB97M-V": 52.8, "PBE0-D3(BJ)": 50.3, "r²SCAN-D4": 49.6, "LC-ωPBE-D3(BJ)": 49.5, "ωB97M-V in C-PCM": 53.4}, "range_over_the_methods_kJ_per_mol": 3.9, "that_range_as_percent_of_ωB97M-V's_barrier": 7, "by_ωB97M-V_it_runs": "from the separate reactants to saddle 1", "its_parts_by_ωB97M-V_kJ_per_mol": {"energy_in_a_vacuum": -59.7, "the_continuum": 59.6, "zero_point_energy": 2.1, "thermal_enthalpy": -0.3, "minus_T_times_entropy": 51.0}, "the_same_rise_by_the_structures'_B3LYP-D4_kJ_per_mol": 60.4, "the_same_rise_in_repeats_kJ_per_mol": {"ωB97M-V/def2-QZVPPD": 55.5, "ωB97M-V by Psi4": 52.8}}, "rates": [{"celsius": 25, "barrier_by_ωB97M-V_kJ_per_mol": 52.8, "log10_of_the_rate_per_second_with_1_mol_per_L_of_etchant": {"ωB97M-V": 3.5, "PBE0-D3(BJ)": 4.0, "r²SCAN-D4": 4.1, "LC-ωPBE-D3(BJ)": 4.1, "ωB97M-V in C-PCM": 3.4}, "log10_of_the_dilute_rate_constant_from_the_separate_reactants_by_ωB97M-V_L_per_mol_s": 3.5}, {"celsius": 80, "barrier_by_ωB97M-V_kJ_per_mol": 62.6, "log10_of_the_rate_per_second_with_1_mol_per_L_of_etchant": {"ωB97M-V": 3.6, "PBE0-D3(BJ)": 4.0, "r²SCAN-D4": 4.1, "LC-ωPBE-D3(BJ)": 4.1, "ωB97M-V in C-PCM": 3.5}}, {"celsius": 160, "barrier_by_ωB97M-V_kJ_per_mol": 76.9, "log10_of_the_rate_per_second_with_1_mol_per_L_of_etchant": {"ωB97M-V": 3.7, "PBE0-D3(BJ)": 4.0, "r²SCAN-D4": 4.1, "LC-ωPBE-D3(BJ)": 4.1, "ωB97M-V in C-PCM": 3.6}}], "net_reaction": {"about": "That bond's reaction with the neutral reagent, between separate molecules in the continuum with no explicit water, each at 1 mol/L but for water, which is pure. Against eight measured equilibria, ωB97M-V's net reactions are 28 kJ/mol (109%) too favourable for the four in which HF replaces a borate's OH, and 6 (47%) off on average for the rest.", "smiles": "O=P(O)(O)O + O[SiH2][SiH3] >> O + O=P(O)(O)O[SiH2][SiH3]", "free_energy_at_25_C_kJ_per_mol": {"ωB97M-V": 2.4, "PBE0-D3(BJ)": 2.1, "r²SCAN-D4": 4.5, "LC-ωPBE-D3(BJ)": -0.7, "CCSD(T)": 0.8, "ωB97M-V in C-PCM": 4.2}, "energy_without_thermal_terms_by_ωB97M-V_kJ_per_mol": -16.3}, "other_saddles_or_held_points": {"about": "These are the structures' own B3LYP-D4 energies, with no thermal terms, above the reactants' complex. None is on the paths above.", "list": [{"between": ["intermediate 1", "an adduct"], "is_a_saddle": true, "energy_kJ_per_mol": 51.1, "changing_bonds_ang": ["Si–O 2.25", "O–H 1.41", "O–H 1.07"]}, {"between": ["the reactants' complex", "an adduct"], "is_a_saddle": true, "energy_kJ_per_mol": 61.0, "changing_bonds_ang": ["Si–O 2.40", "O–H 1.16", "O–H 1.65", "O–H 1.27"]}, {"between": ["intermediate 1", "an adduct"], "is_a_saddle": true, "energy_kJ_per_mol": 69.1, "changing_bonds_ang": ["Si–O 2.02", "Si–O 1.92", "O–H 1.13", "O–H 1.32", "O–H 1.65"]}]}, "starts_in_the_search": 9149, "doubts": ["Some of these results are doubtful; see the notes after them."], "series": ["Si–OH, with H or SiH₃ on the centre, in which what changes is the number of SiH₃ groups on the centre", "SiH₂(SiH₃)–OH with each etchant"], "structures_ang": {"the separate cluster": ["O 1.200 1.192 0.939", "Si -0.329 0.684 0.506", "Si -0.036 -1.177 -0.893", "H 1.281 1.957 1.530", "H -1.120 0.325 1.715", "H -1.060 1.772 -0.199", "H 0.677 -2.265 -0.173", "H -1.366 -1.682 -1.326", "H 0.752 -0.807 -2.098"], "the reactants' complex": ["Si 0.996 0.700 2.628", "Si -1.076 1.678 2.091", "O -1.733 0.999 0.719", "O -0.095 -1.158 -2.890", "P 0.591 -0.397 -1.701", "O 2.055 -0.248 -2.215", "O -0.078 0.887 -1.337", "O 0.682 -1.393 -0.478", "O 3.597 1.415 -0.977", "O -1.757 -1.722 0.484", "O -2.369 -2.173 -2.173", "H 2.002 0.972 1.569", "H 1.502 1.270 3.906", "H 0.864 -0.772 2.787", "H -2.062 1.440 3.174", "H -0.911 3.148 1.919", "H -1.142 0.992 -0.088", "H -1.014 -1.543 -2.666", "H 2.642 0.422 -1.720", "H -0.200 -1.583 -0.032", "H 3.496 2.321 -1.313", "H 3.339 1.467 -0.041", "H -1.927 -0.775 0.708", "H -1.959 -2.239 1.279", "H -3.133 -1.639 -2.442", "H -2.309 -2.070 -1.194"], "saddle 1": ["Si -1.478 0.504 -1.062", "Si 0.709 1.262 -0.657", "O 1.570 0.168 -1.877", "O -1.680 2.537 2.796", "P -0.283 1.971 2.262", "O 0.845 2.829 3.008", "O -0.231 0.529 2.626", "O -0.124 2.355 0.800", "O 1.443 -2.092 -1.000", "O -0.470 -3.344 -2.335", "O 0.517 -1.840 1.465", "H -1.571 -0.465 -2.192", "H -2.053 -0.155 0.141", "H -2.357 1.660 -1.394", "H 1.590 0.695 0.382", "H 1.110 2.531 -1.300", "H 1.270 0.208 -2.799", "H -1.840 3.477 2.604", "H 0.900 2.672 3.967", "H -1.063 -2.675 -2.714", "H 1.527 -1.037 -1.465", "H 0.735 -2.587 -1.514", "H 0.260 -0.956 1.828", "H -0.153 -3.856 -3.096", "H -0.267 -2.398 1.582", "H 1.096 -1.994 -0.057"], "intermediate 1": ["Si -1.542 -0.878 -1.734", "Si 0.254 0.521 -1.176", "O 1.342 -0.786 -2.926", "O -2.246 1.702 1.699", "P -0.844 0.960 1.568", "O 0.110 1.564 2.652", "O -0.924 -0.515 1.706", "O -0.378 1.450 0.169", "O 1.795 -3.021 -1.451", "O 0.469 4.128 2.638", "O 0.788 -2.598 1.089", "H -2.787 -0.427 -1.058", "H -1.775 -0.847 -3.202", "H -1.274 -2.283 -1.336", "H 1.452 -0.069 -0.553", "H 0.533 1.623 -2.113", "H 0.889 -0.991 -3.758", "H -2.706 1.557 2.544", "H 0.239 2.574 2.631", "H 0.985 4.407 1.864", "H 1.522 -1.660 -2.488", "H 1.329 -3.808 -1.773", "H 0.210 -1.827 1.297", "H -0.376 4.600 2.553", "H 1.525 -2.530 1.714", "H 1.410 -2.847 -0.556"], "held point 1": ["Si -1.850 -0.227 -1.680", "Si 0.351 0.495 -1.280", "O 0.410 -2.182 -3.321", "O -1.194 2.745 1.509", "P -0.273 1.454 1.477", "O 0.882 1.659 2.503", "O -0.991 0.180 1.714", "O 0.336 1.572 0.040", "O 0.245 -3.630 -0.975", "O -0.038 -2.391 1.465", "O 2.275 3.818 2.344", "H -2.098 -1.563 -1.087", "H -2.785 0.754 -1.068", "H -2.118 -0.280 -3.139", "H 1.293 -0.587 -0.923", "H 0.904 1.307 -2.385", "H -0.399 -2.392 -3.810", "H -1.668 2.889 2.348", "H 1.427 2.522 2.422", "H -0.379 -1.470 1.553", "H 0.339 -2.699 -2.483", "H 0.136 -3.146 -0.120", "H 1.750 4.552 1.984", "H -0.607 -2.923 2.041", "H 3.016 3.715 1.724", "H 1.036 -4.175 -0.854"], "the products' complex": ["Si -0.588 1.775 -1.785", "Si -1.997 0.043 -1.057", "O 3.083 0.478 -0.709", "O -0.466 -1.949 1.907", "P 0.111 -1.372 0.579", "O 0.991 -2.538 0.053", "O 0.806 -0.056 0.715", "O -1.107 -1.240 -0.419", "O -1.988 -0.305 3.137", "O 2.666 -1.969 -1.770", "O -0.479 1.786 2.315", "H -1.353 2.617 -2.745", "H -0.140 2.631 -0.659", "H 0.593 1.208 -2.483", "H -2.949 0.498 -0.015", "H -2.750 -0.560 -2.180", "H 2.917 1.228 -1.299", "H -1.108 -1.318 2.413", "H 2.258 0.382 -0.175", "H -0.910 2.441 1.745", "H 1.651 -2.320 -0.717", "H -1.555 0.551 2.876", "H 2.247 -1.907 -2.643", "H 2.901 -1.035 -1.518", "H 0.038 1.215 1.700", "H -2.871 -0.283 2.735"]}, "notes_on_the_results": {"doubts": ["For intermediate 1: a further imaginary mode of 124i cm⁻¹ remained, though it was pushed along that mode and relaxed again."]}, "run_times": ["search by a learned potential (OrbMol-v2) plus a model of solvation (26 atoms): 829 s on 32 vCPUs (AMD EPYC).", "convergence of saddles, with the descents to their ends, by B3LYP-D4 in C-PCM water, in PySCF, 7 runs (26 atoms): 275 to 1,105 s each on 8 vCPUs (AMD EPYC).", "relaxation of the lowest candidates by B3LYP-D4 in C-PCM water, in PySCF, 5 runs (26 atoms): 40 to 556 s each on 8 vCPUs (AMD EPYC).", "vibrations by B3LYP-D4 in C-PCM water, in PySCF, 7 runs (14 to 26 atoms): 149 to 956 s each on 16 vCPUs (AMD EPYC, Intel Xeon).", "def2-TZVPD single points in PySCF, in four functionals in SMD water, and in ωB97M-V also in C-PCM and a vacuum, 13 runs (3 to 26 atoms): 18 to 1,096 s each on 4 vCPUs (AMD EPYC, Intel Xeon).", "search by a learned potential (OrbMol-v2) plus a model of solvation, 3 runs (3 to 9 atoms): 10 to 161 s each on 4 vCPUs (AMD EPYC).", "relaxation of the lowest candidates by B3LYP-D4 in C-PCM water, in PySCF, 5 runs (3 to 17 atoms): 17 to 379 s each on 4 vCPUs (AMD EPYC).", "vibrations by B3LYP-D4 in C-PCM water, in PySCF, 3 runs (3 to 9 atoms): 7 to 79 s each on 4 vCPUs (AMD EPYC).", "search by a learned potential (OrbMol-v2) plus a model of solvation, 2 runs (14 to 17 atoms): 153 to 428 s each on 16 vCPUs (AMD EPYC, Intel Xeon).", "ωB97M-V/def2-QZVPPD single point in SMD water, in PySCF, 5 runs (26 atoms): 189 to 311 s each on 16 vCPUs (AMD EPYC, Intel Xeon).", "ωB97M-V/def2-QZVPPD single point in SMD water, in PySCF (9 atoms): 31 s on 4 vCPUs (AMD EPYC).", "ωB97M-V/def2-QZVPPD single point in SMD water, in PySCF (17 atoms): 112 s on 8 vCPUs (AMD EPYC)."]}